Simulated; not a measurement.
{"formula": "NaCeBr4", "space_group": "C2/m", "property": "a calculation that gave no result", "of": {"calculation": "an absorption spectrum", "settings": {"gap": "HSE06", "wavelength": 589, "thickness": 500}}, "method": {"name": "an absorption spectrum, for the crystal as relaxed in r²SCAN+rVV10", "program": "dft"}, "notes": ["The remaining notes are on the crystal's structure and ground state.", "r²SCAN leaves the 4f electron of trivalent Ce at the Fermi level, which can make an insulator a metal. A partly filled 4f shell has several states in r²SCAN, and a calculation can end in one that is up to 0.1 eV per atom above the lowest.", "r²SCAN+rVV10 can choose the wrong magnetic order, or give one to a crystal that really has none."], "caution": "The crystal's structure or ground state is in some doubt; see the notes after the results.", "structure": {"cell": {"a": 12.645, "b": 4.398, "c": 7.384, "beta": 101.06}, "sites": [["Na", "2a", 0, 0, 0], ["Ce", "2d", 0, 0.5, 0.5], ["Br", "4i", 0.1292, 0, 0.3854], ["Br", "4i", 0.378, 0, 0.1322]], "relaxed_in": "r²SCAN+rVV10", "starting_structure": "a calculated one from the Alexandria database"}, "ground_state": {"method": "r²SCAN+rVV10", "program": "dft", "energy_above_hull_meV_per_atom": 68, "magnetic_order": "ferromagnetic", "kind_of_order_is_decided_in_this_method": false}, "notes_on_the_results": {"notes": ["The electrons settled in another state when the spectrum was calculated.", "The remaining notes are on the crystal's structure and ground state.", "The magnetic order is undecided, since the lowest states are too close to rank with confidence.", "The magnetic order is in doubt, since the runs that ranked the orders may have filled the orbitals differently.", "Beside the open 4f shell of trivalent Ce, the gap in r²SCAN+rVV10 usually opens at the 4f levels, and one of this size was typically a third of HSE06's in our tests."]}, "run_times": {"this_calculation": ["r²SCAN+rVV10 single point with independent-particle optics (6 atoms, 200 k-points, 48 empty bands, k·p interpolation between the k-points, spin-polarised): 3.0 min on 16 vCPUs (Intel Xeon)."]}}